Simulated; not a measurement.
{"formula": "LuPS4", "space_group": "P2_1/c", "property": "Bader charges", "method": {"name": "r²SCAN+rVV10, with Bader's analysis of the density", "program": "our DFT code", "known_error": "In our tests on over 100 crystals, our DFT code's and VASP's mean charges of an element differed by 0.01 e in the median, and by about 0.3 e at most, in perchlorates, where our DFT code's match a calculation with all the electrons."}, "notes": ["A Bader charge is not an oxidation state: in a salt it's usually smaller, and in an alloy it also counts how the atoms share the space.", "Our own script averages the atoms' charges, and gives any maximum of the density on a bond between two like atoms of a non-metal or metalloid to those atoms.", "The remaining notes are on the crystal's structure and ground state.", "The gap in r²SCAN+rVV10 is typically 20 to 30% too narrow, by our tests."], "values": {"mean_charges_e": {"Lu": 2.0, "P": 1.6, "S": -0.9}, "mean_basin_volumes_Å3": {"Lu": 13.9, "P": 9.8, "S": 28.3}}, "structure": {"cell": {"a": 8.128, "b": 6.43, "c": 12.464, "beta": 122.48}, "sites": [["Lu", "4e", 0.0608, 0.1761, 0.1662], ["P", "4e", 0.2009, 0.2272, 0.4661], ["S", "4e", 0.0871, 0.7332, 0.5894], ["S", "4e", 0.2346, 0.5439, 0.8917], ["S", "4e", 0.2547, 0.0522, 0.8696], ["S", "4e", 0.3738, 0.2458, 0.6556]], "relaxed_in": "r²SCAN+rVV10", "starting_structure": "a measured one from the Crystallography Open Database"}, "ground_state": {"method": "r²SCAN+rVV10", "program": "our DFT code", "energy_above_hull_meV_per_atom": 0, "magnetic_order": "none"}, "run_times": {"this_property": ["Our DFT code, r²SCAN+rVV10 single point with Bader charges (24 atoms, 72 k-points): 25 s on 16 vCPUs (AMD EPYC)."]}}